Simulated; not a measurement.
{"fragment": "Co(acac)", "formula": "CoC5H7O2", "abbreviations": {"acac": "acetylacetonate, C5H7O2"}, "face": "CoAl(110)", "about": "Part of a network of reactions for the thermal atomic layer deposition of CoAl on itself. The slab was cut from the crystal at rev-vdW-DF2's lattice (a = 2.839 Å), and is 6.2 Å thick, with its lowest 50% of atoms held and Al and Co outermost. It's the face that NiAl and RhAl have lowest in rev-vdW-DF2, and its surface energy is 5% above that of CoAl's own lowest, (210), at the middle of the film's range of chemical potentials. In rev-vdW-DF2's tests of this slab with Cl, CO and an adatom, a finer k-mesh than the energies' moved an energy of adsorption by up to 0.02 eV (0.8%), a wider cell (where the site was the same) by 0.006 eV (0.3%), and more held layers by 0.04 eV (1.9%), where the percentages are of those energies' mean size. The clean slab has no moment in rev-vdW-DF2, but r²SCAN+rVV10 has a magnetic state that is 41 meV an atom lower, which isn't used.", "method": "Plane-wave PAW DFT. rev-vdW-DF2 made the structures and vibrations, from starts that learned potentials proposed, and r²SCAN+rVV10, optB88-vdW and RPBE are single points on those structures. optB88-vdW is close kin to rev-vdW-DF2, so their agreement shows little, and RPBE has no dispersion, so it binds large fragments too weakly. A star marks what is adsorbed. Each fragment is alone in its cell on a clean face, where a film that grows is crowded and rough. Energies are electronic, with no zero-point energy unless they say so. The slab is Al32Co32, with its lowest 32 atoms held, in a cell of 0.91 nm² by 25 Å, with a dipole correction. Its k-mesh is 2×2 shifted for structures and 3×3 shifted for energies, which are extrapolated from a Gaussian smearing of 0.2 eV. Each energy had a search for lower electronic states. rev-vdW-DF2's also tested for a magnet, and the other methods have spin only where it found one. Free molecules and solids were relaxed in rev-vdW-DF2 too, in cells and meshes of their own, and each method has one cutoff for them and the slab. Atoms count as bonded within 1.22 times the sum of their covalent radii plus 0.1 Å, and hollows of different stacking aren't told apart. Wavenumbers are with the slab held still, so by the reduced mass the stretch of a bond to one of its atoms is too low, by up to about half where that atom is much the lighter.", "search": "The learned potential PET-MAD relaxed 112 starts, which were made by docking it at random sites. It then tried 96 changes to the lowest. Another learned potential relaxed 144 more starts. DFT relaxed 6 of the proposed structures. Its state came from none of those searches' starts, but from a second search or a saddle's descent.", "known_errors": ["Against 9 binding energies of H, O and small molecules on Ru, Rh and Ir, derived from measurements, the mean absolute error was 0.33 eV (29% of the mean size) in rev-vdW-DF2, 0.49 (43%) in r²SCAN+rVV10, 0.33 (29%) in optB88-vdW and 0.29 (25%) in RPBE. In rev-vdW-DF2, all of them were too strong. RPBE's error is mostly that of NH₃ and two alkanes, which it binds too weakly or not at all. In rev-vdW-DF2, 7 differences between them of over 0.2 eV (0.61 on average) were 25% off, and 100% had the right sign. So rev-vdW-DF2 missed our pass mark (0.2 eV and 25%, with differences under 50% off and 85% right in sign). Trends between faces are barely tested. No measured case had a halogen, a precursor or a large ligand, or was on Mo or a compound.", "In all 26 whole reactions that were checked against tabulated enthalpies (of metal halides, carbonyls and RuO₄), all four methods put the way from the gaseous precursor to the film too far uphill, by a mean 1.6 to 1.9 eV a molecule (47% to 57% of the mean size). Their spread doesn't show this error, and how it's shared among the steps is unknown.", "A random 75 early fragments were searched again, about three times as hard and from another seed. In rev-vdW-DF2 that found a state over 0.1 eV lower (3% of a mean formation energy) in 6 of them, by at most 0.8 eV. The larger ones among them had had about 50 to 65 starts on PET-MAD, where later ones have 112."], "first_starts_that_became_something_else_on_PET-MAD": {"CoH(CH3C(O)CC(CH3)O)*": 6, "CoO(CH3CCC(CH3)O)* + H*": 2, "Co(CH3C(O)CC(CH3)O)* + H*": 1, "Co(CH3C(CH)O)(CH2CO)* + H*": 1}, "formation_energy_eV": {"reaction": "Co(solid) + 5 CH4(g) + 2 H2O(g) → Co(acac)* + 8.5 H2(g)", "rev-vdW-DF2": 4.42, "optB88-vdW": 4.25, "RPBE": 6.57, "range": "2.32 eV, 46% of their mean size (0.17 eV without RPBE)", "signs": "agree"}, "in_rev-vdW-DF2": {"bonded": "Co to 2 Al and 2 Co; C to 1 Co (×2); O to 2 Al and 1 Co", "bonds_to_the_slab_Å": {"Co1–Co(s)": [2.24, 2.28], "Co1–Al(s)": [2.43, 2.73], "C6–Co(s)": [2.02], "O7–Al(s)": [1.96, 2.31], "O7–Co(s)": [1.99], "C8–Co(s)": [2.21]}, "own_bonds_Å": {"C2–C6": 1.51, "C6–O7": 1.39, "C6–C8": 1.49, "C8–C10": 1.43, "C10–C11": 1.5, "Co1–O15": 1.88, "C10–O15": 1.29}, "bader_charge_e": -1.32, "bader_charges_e": {"Co1": -0.01, "C2": 0.03, "C6": 0.37, "O7": -1.28, "C8": -0.17, "C10": 0.71, "C11": 0.01, "O15": -1.16}, "work_function_eV": {"clean": 5.0, "with_it": 4.12}, "d_band_centre_of_the_bonded_atoms_when_clean_eV": -0.72, "moment_of_the_cell_μB": 4.04, "largest_move_of_a_slab_atom_Å": 0.16, "wavenumbers_cm-1": "70 88 113 136 147 148 177 186 210 231 242 272 322 358 385 428 493 528 568 580 681 804 921 947 987 999 1012 1126 1176 1190 1343 1345 1362 1379 1407 1414 1427 1441 2903 2931 2982 2984 2992 3035 3038", "poses_and_their_eV_above_it_on_the_structures_mesh": [["Co to 2 Al and 2 Co; C to 1 Co (×2); O to 2 Al and 1 Co", 0.0], ["Co to 2 Al and 2 Co; C to 1 Co (×2); O to 2 Al and 1 Co", 0.18], ["Co to 2 Al and 2 Co; O to 1 Al", 0.25], ["Co to 2 Al and 2 Co", 0.37]], "structure_Å": "Co1 0.00 0.00 1.56; C2 3.72 -0.36 2.88; H3 2.81 0.23 3.01; H4 4.55 0.31 2.63; H5 3.94 -0.86 3.85; C6 3.56 -1.41 1.81; O7 4.78 -1.89 1.33; C8 2.58 -2.53 2.00; H9 3.07 -3.47 2.29; C10 1.33 -2.34 2.67; C11 0.65 -3.51 3.32; H12 -0.42 -3.51 3.06; H13 1.09 -4.47 3.04; H14 0.71 -3.38 4.41; O15 0.76 -1.19 2.80; Al(s) -1.84 1.38 0.09; Al(s) 1.45 -0.93 -0.16; Co(s) 0.62 1.39 -0.14; Co(s) -1.03 -0.96 -0.18; Co(s) 3.84 -0.95 -0.14; Al(s) 4.80 -3.33 0.00; Al(s) 6.37 -0.91 -0.02; Co(s) 2.25 -3.23 -0.07"}, "doubts": ["Some of these results are doubtful; see the notes after them."], "notes_on_the_results": {"doubts": ["It has a moment, but r²SCAN+rVV10 would make the whole slab a magnet. So that method ran without spin, and its energy includes rev-vdW-DF2's change with spin, of -0.55 eV.", "It had the program's warning on its electronic state: lower energy magnetic state.", "The solid metal has r²SCAN+rVV10's own change with spin, which is larger than rev-vdW-DF2's. So no energy against it is given in that method where the surface takes rev-vdW-DF2's."]}, "run_times": ["a search for a fragment's poses with the learned potential PET-MAD (79 atoms): 1,433 s on 16 vCPUs (AMD EPYC).", "relaxations with a learned potential, and not DFT (79 atoms): 40 s on one shared H100.", "rev-vdW-DF2 relaxation of a slab, 7 runs (64 to 79 atoms): 17 to 430 s each on 16 vCPUs (AMD EPYC, Intel Xeon).", "rev-vdW-DF2 single point on a slab, with a search for lower electronic states, 4 runs (64 to 79 atoms): 11 to 941 s each on 16 vCPUs (AMD EPYC, Intel Xeon).", "r²SCAN+rVV10 single point on a slab, with a search for lower electronic states, 2 runs (64 to 79 atoms): 66 to 204 s each on 16 vCPUs (AMD EPYC, Intel Xeon).", "optB88-vdW single point on a slab, with a search for lower electronic states, 2 runs (64 to 79 atoms): 23 to 1,165 s each on 16 vCPUs (AMD EPYC, Intel Xeon).", "RPBE single point on a slab, with a search for lower electronic states, 2 runs (64 to 79 atoms): 18 to 572 s each on 16 vCPUs (AMD EPYC).", "rev-vdW-DF2 force constants of an adsorbate by finite differences in the DFT code, 3 runs (79 atoms): 604 to 1,051 s each on 16 vCPUs (AMD EPYC, Intel Xeon)."]}